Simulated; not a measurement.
{"formula": "Sr2MnS3", "space_group": "Pnma", "property": "magnetic ground state among collinear orders", "method": {"name": "r²SCAN", "program": "dft", "known_error": "On insulators without a U in our tests, it told rightly whether a magnet has a net moment or is an antiferromagnet in 124 of 135, missed measured ordered moments by 0.4 μB on average, and gave an order to 9 of 22 that really have none. Its competing phases and elements may have used one too. Put on one zero, their energies agreed within 0.13 meV per atom in nine of ten, but about one magnetic run in fifty ended in another state."}, "notes": ["The moments are spins alone, and a site's is that within a sphere whose radius is about 0.4 of its atom's shortest bond.", "A label such as S2 counts that element's sites, in the structure's order."], "caution": "Some of these results are doubtful; see the notes after them.", "values": {"magnetic_order": "antiferromagnetic", "kind_of_order_is_decided_in_this_method": true, "net_moment_μB_per_formula_unit": 0.0, "site_moments_μB": {"Mn": [4.06, -4.06], "S2": [0.05, -0.05], "S3": [0.05, -0.05]}, "list_of_orders": [{"order": "the ground state's order (spins opposed in all of the Mn–Mn pairs at 4.14 Å, half at 5.23 Å and none at 5.78 Å)", "energy_meV_per_magnetic_atom": -64}, {"order": "spins opposed in all of the Mn–Mn pairs at 4.14 Å, half at 5.23 Å and half at 5.78 Å", "energy_meV_per_magnetic_atom": -63}, {"order": "spins opposed in all of the Mn–Mn pairs at 4.14 Å, half at 5.23 Å and all at 5.78 Å", "energy_meV_per_magnetic_atom": -62}, {"order": "spins opposed in none of the Mn–Mn pairs at 4.14 Å, all at 5.23 Å and all at 5.78 Å", "energy_meV_per_magnetic_atom": -15.6}, {"order": "parallel spins", "energy_meV_per_magnetic_atom": 0}]}, "structure": {"cell": {"a": 8.506, "b": 4.123, "c": 16.503}, "sites": [["Sr", "4c", 0.0828, 0.25, 0.2156], ["Sr", "4c", 0.235, 0.25, 0.9576], ["Mn", "4c", 0.1194, 0.25, 0.6315], ["S", "4c", 0.0131, 0.25, 0.4015], ["S", "4c", 0.1789, 0.25, 0.7733], ["S", "4c", 0.3741, 0.25, 0.5726]], "relaxed_in": "r²SCAN", "starting_structure": "a calculated one from the Alexandria database"}, "ground_state": {"method": "r²SCAN", "program": "dft", "energy_above_hull_meV_per_atom": 21}, "notes_on_the_results": {"notes": ["By their coarse meshes of k-points, the list's energies can be several meV off.", "Spins are opposed in all of the Mn–Mn pairs at 4.12 Å and in half at 5.22 Å. The spins form (010) layers 2.1 Å apart, two up and two down.", "This is the lowest state found from ten collinear starts. The list's distances and energies, per Mn, are from rougher runs with fewer k-points, on the structure relaxed from parallel spins. With the two compared states relaxed and with the full k-points, this state lies 68 meV per Mn below parallel spins. The list leaves out further states, from −12.2 up.", "Without a U, the gap in r²SCAN of a compound with moments on an open d shell can be several times too narrow."]}}